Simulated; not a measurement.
{"what": "Decomposition of TiCpCl3 in the gas", "formula": "TiC5H5Cl3", "abbreviations": {"Cp": "cyclopentadienyl, C5H5"}, "about": "The first step by which one uncharged molecule falls into two, in the gas, which competes with atomic layer deposition. Routes of several steps, chains of radicals, reactions between molecules and those on surfaces weren't searched, and any of them can be far faster. The molecule is a precursor, a co-reactant or a possible by-product of a cycle that deposits a conductor, and may never have been made. Formulas show which atoms are joined, and no multiple bonds.", "method": {"program": "The DFT code, in Gaussian basis sets, with all electrons and scalar relativity (X2C), but for the values that are marked as in plane waves.", "search": "The learned potential OrbMol-v2 searched each species' shapes, conformers and spins. It also ranked the breaking of every bond outside a ring, and the usual eliminations, in which an atom or group moves through a ring of up to six to another that then leaves. It sought the saddles of up to six with low products. DFT followed the loss of each ligand from a metal, and what the potential found likeliest of the rest. Retro-ene steps, those that break two bonds of a ring, and most within one alkyl group weren't searched.", "structures": "The lowest few forms of each low spin, and the saddles, were relaxed in PBE0-D3(BJ), which also gave the harmonic vibrations. That used x2c-TZVPPall on C and H, and the energies' basis on other atoms.", "energies": "Single points on those structures, each with a search for lower electronic states, in x2c-TZVPPall (quadruple zeta from K on) with added diffuse functions, and with no counterpoise correction. Open shells are unrestricted, and so is a singlet where that lowers it. Each species has the spin that is lowest in ωB97M-V, which is the main method, and a saddle has the molecule's. ωB97M(2) is a double hybrid, which can fail badly for a partly filled d shell.", "CCSD(T)": "On restricted Hartree–Fock orbitals, in x2c-TZVPPall, plus MP2's change on going to x2c-QZVPPall with added diffuse functions. Hf to Hg instead have cc-pwCVTZ-PP and cc-pwCVQZ-PP, with core potentials. The valence is correlated, with any shells just under it. It isn't extrapolated to a complete basis.", "plane_waves": "Four functionals that are used on metals' surfaces are shown for comparison, and enter no rate. They are PAW single points on the same structures and spins, with 10 Å or more between periodic images, and cutoffs centred on 510 or 570 eV. RPBE has no dispersion, and optB88-vdW is close kin to rev-vdW-DF2, so their agreement shows little.", "thermal_terms": "An ideal gas of rigid rotors with unscaled harmonic vibrations, in one conformer. The entropy of modes under about 100 cm⁻¹ is damped by Grimme's formula. All the methods share these terms, and the spin–orbit shift.", "charges_and_bond_orders": "Intrinsic charges come from the DFT code's own form of intrinsic atomic orbitals, and bond orders are Wiberg–Mayer indices in similar orbitals.", "rates": "A channel with a saddle has transition-state theory's rate, with no tunnelling. One without is a rough ceiling, as no path was calculated: the equilibrium constant, times the rate at which its products would rejoin at every collision of hard spheres 5 Å across. That ceiling and kT/h cap every channel. A barrier to rejoining, a change of spin or the need to line up can make the real rate lower by powers of ten. Each is then slowed to 100 Pa of N2 by Lindemann and Hinshelwood's formula, with strong collisions and harmonic states. They're forward rates alone, and an error of 10 kJ/mol changes one 8-fold at 300 °C. The shared entropies' error can be tenfold too, and isn't in the spread."}, "check_against_measurements": "On 30 measured transition metals' bond enthalpies (nearly all to F, Cl or methyl, and none of them to Zr or Hf), ωB97M-V is off by a mean of 18 kJ/mol (4.8%), and passes the marks that were set beforehand. Those had too few cases like this molecule's fastest channel to check it. Against 5 measured rates of silanes' and aluminium alkyls' eliminations at high pressure, the rates were off by a mean factor of 18.1 in ωB97M-V, 19.8 in PBE0-D3(BJ) and 86.0 in r²SCAN-D4. As free-energy barriers, in ωB97M-V, 8 differences between them of over 0.2 eV (0.68 on average) were 29% off, and 100% had the right sign. So ωB97M-V missed our pass mark (tenfold, with differences under 50% off and 85% right in sign). No transition metal's rate was checked, nor the slowing at low pressure.", "searched": {"starts_of_the_molecule": 28, "channels_ranked_by_the_learned_potential": 7, "saddles_sought": 0, "saddles_that_it_found": 0}, "doubts": ["Some of these results are doubtful; see the notes after them."], "channels": [{"reaction": "TiCpCl3 → TiCl3 + Cp", "how": "a ligand leaves the metal", "products_less_the_molecule": {"enthalpy_at_298_K_kJ_per_mol": {"ωB97M-V": 289.5, "PBE0-D3(BJ)": 301.6, "r²SCAN-D4": 314.3, "ωB97M(2)": 332.2, "CCSD(T)": 329.9}, "agreement": "They agree on its sign, and span 43 kJ/mol, or 15% of ωB97M-V's.", "the_same_in_plane_waves": {"rev-vdW-DF2": 331.6, "r²SCAN+rVV10": 322.1, "optB88-vdW": 324.7, "RPBE": 261.9}, "PBE0-D3(BJ)_entropy_at_298_K_and_1_bar_J_per_mol_K": 191}, "ceiling_on_the_forward_rate_at_300_°C": {"log10_per_s_in_100_Pa_of_N2": {"ωB97M-V": -6.8, "PBE0-D3(BJ)": -7.9, "r²SCAN-D4": -9.1, "ωB97M(2)": -10.7, "CCSD(T)": -10.5}, "in_ωB97M-V": {"at_high_pressure": {"log10_per_s": -6.8, "Arrhenius_energy_kJ_per_mol": 285, "log10_of_the_prefactor_per_s": 19.1}, "log10_of_the_share_of_10_Pa_of_this_reactant_that_this_step_alone_would_split_at_equilibrium": -6.3}}}, {"reaction": "TiCpCl3 → TiCpCl2 + Cl", "how": "a ligand leaves the metal", "products_less_the_molecule": {"enthalpy_at_298_K_kJ_per_mol": {"ωB97M-V": 330.2, "PBE0-D3(BJ)": 345.1, "r²SCAN-D4": 375.9, "ωB97M(2)": 359.7, "CCSD(T)": 354.3}, "agreement": "They agree on its sign, and span 46 kJ/mol, or 14% of ωB97M-V's.", "the_same_in_plane_waves": {"rev-vdW-DF2": 388.9, "r²SCAN+rVV10": 378.2, "optB88-vdW": 384.3, "RPBE": 345.2}, "spin–orbit_shift_within_those_kJ_per_mol (only degenerate radicals' and atoms' first-order lowering)": -3.7, "PBE0-D3(BJ)_entropy_at_298_K_and_1_bar_J_per_mol_K": 135}, "ceiling_on_the_forward_rate_at_300_°C": {"log10_per_s_in_100_Pa_of_N2": {"ωB97M-V": -13.2, "PBE0-D3(BJ)": -14.6, "r²SCAN-D4": -17.4, "ωB97M(2)": -15.9, "CCSD(T)": -15.4}, "in_ωB97M-V": {"at_high_pressure": {"log10_per_s": -13.2, "Arrhenius_energy_kJ_per_mol": 327, "log10_of_the_prefactor_per_s": 16.6}, "log10_of_the_share_of_10_Pa_of_this_reactant_that_this_step_alone_would_split_at_equilibrium": -9.5}}}], "these_channels_together": {"conditions": "10 Pa of the vapour in 100 Pa of N2. In ωB97M-V at 300 °C the fastest is TiCpCl3 → TiCl3 + Cp, which has only a ceiling. It's for single molecules, with no oligomer counted.", "fastest_of_them_at_300_°C": "the same in every method", "log10_of_the_ceiling_on_the_forward_rate_per_s": {"100 °C": {"ωB97M-V": -20.8, "PBE0-D3(BJ)": -22.5, "r²SCAN-D4": -24.2, "ωB97M(2)": -26.8, "CCSD(T)": -26.4}, "200 °C": {"ωB97M-V": -12.3, "PBE0-D3(BJ)": -13.6, "r²SCAN-D4": -15.0, "ωB97M(2)": -17.0, "CCSD(T)": -16.8}, "300 °C": {"ωB97M-V": -6.8, "PBE0-D3(BJ)": -7.9, "r²SCAN-D4": -9.1, "ωB97M(2)": -10.7, "CCSD(T)": -10.5}, "400 °C": {"ωB97M-V": -3.0, "PBE0-D3(BJ)": -3.9, "r²SCAN-D4": -4.9, "ωB97M(2)": -6.3, "CCSD(T)": -6.1}}, "spread_across_methods_in_powers_of_ten": {"100 °C": 6.0, "200 °C": 4.7, "300 °C": 3.9, "400 °C": 3.3}, "°C_at_which_the_ceiling_on_the_forward_rate_reaches_0.01_per_s": {"ωB97M-V": 430, "PBE0-D3(BJ)": 460, "r²SCAN-D4": 495, "ωB97M(2)": 540, "CCSD(T)": 530}, "°C_at_which_TiCpCl3 → TiCl3 + Cp_alone_would_split_1%_of_10_Pa_of_its_reactant_at_equilibrium": {"ωB97M-V": 580, "PBE0-D3(BJ)": 615, "r²SCAN-D4": 655, "ωB97M(2)": 710, "CCSD(T)": 700}}, "species": [{"species": "TiCpCl3", "spin_in_ωB97M-V": "singlet", "in_PBE0-D3(BJ)": {"ligands": [{"ligand": "Cp", "count": 1, "distances_Å": {"Ti–C": [2.338, 2.341, 2.347, 2.349, 2.35]}, "summed_bond_order": 1.36, "intrinsic_charge_e": -0.13}, {"ligand": "Cl", "count": 3, "distances_Å": {"Ti–Cl": [2.213]}, "summed_bond_order": 0.97, "intrinsic_charge_e": -0.35}], "centre's_charge_e": {"intrinsic": 1.2, "Bader": 1.98}, "dipole_moment_D": 4.38, "highest_filled_level_eV": -7.89, "orbital_gap_eV": 5.03, "zero_point_energy_kJ_per_mol": 235.5, "entropy_at_298_K_J_per_mol_K": 428, "atoms_Å": "Ti 0.000 0.000 0.000; C -1.957 1.028 0.790; H -2.728 1.270 0.077; C -0.864 1.855 1.137; H -0.661 2.835 0.733; C -0.057 1.150 2.049; H 0.872 1.496 2.471; C -0.633 -0.121 2.247; H -0.220 -0.920 2.843; C -1.816 -0.189 1.478; H -2.461 -1.048 1.388; Cl -0.308 -2.160 -0.370; Cl 2.196 0.183 0.204; Cl -0.433 0.957 -1.947"}}, {"species": "TiCpCl2", "spin_in_ωB97M-V": "doublet", "spins_relaxed_in_DFT": ["doublet"], "in_PBE0-D3(BJ)": {"ligands": [{"ligand": "Cp", "count": 1, "distances_Å": {"Ti–C": [2.317, 2.322, 2.324, 2.351, 2.353]}, "summed_bond_order": 1.27, "intrinsic_charge_e": -0.29}, {"ligand": "Cl", "count": 2, "distances_Å": {"Ti–Cl": [2.232]}, "summed_bond_order": 0.9, "intrinsic_charge_e": -0.45}], "centre's_charge_e": {"intrinsic": 1.17, "Bader": 1.74}, "atoms_Å": "Ti 0.000 0.000 0.000; C 1.442 1.795 -0.297; H 1.503 2.569 0.453; C 0.551 1.767 -1.394; H -0.210 2.501 -1.610; C 0.779 0.573 -2.114; H 0.244 0.248 -2.993; C 1.829 -0.122 -1.475; H 2.214 -1.090 -1.759; C 2.237 0.630 -0.357; H 2.987 0.336 0.361; Cl 0.489 -1.874 1.109; Cl -2.090 0.736 0.250"}}, {"species": "Cl", "spin_in_ωB97M-V": "doublet"}, {"species": "TiCl3", "spin_in_ωB97M-V": "doublet", "spins_relaxed_in_DFT": ["doublet"], "in_PBE0-D3(BJ)": {"ligands": [{"ligand": "Cl", "count": 3, "distances_Å": {"Ti–Cl": [2.19]}, "summed_bond_order": 0.99, "intrinsic_charge_e": -0.4}], "centre's_charge_e": {"intrinsic": 1.18, "Bader": 1.81}, "atoms_Å": "Ti 0.000 0.000 0.000; Cl -1.000 1.921 0.327; Cl -0.706 -1.348 -1.575; Cl 1.697 -0.578 1.258"}}, {"species": "Cp", "spin_in_ωB97M-V": "doublet", "in_PBE0-D3(BJ)": {"bond_lengths_Å": {"C–H": [1.08], "C–C": [1.36, 1.37, 1.42, 1.44, 1.47]}, "atoms_Å": "C 0.000 0.000 0.000; H 0.212 0.166 -1.048; C 0.111 0.969 1.029; H 0.420 1.994 0.902; C -0.247 0.355 2.200; H -0.275 0.806 3.182; C -0.596 -1.044 1.906; H -0.916 -1.769 2.640; C -0.442 -1.245 0.572; H -0.614 -2.160 0.027"}}], "relaxed_again_in_plane_waves": {"method": "From the same search, relaxed in rev-vdW-DF2 with the spin held, and with vibrations by finite differences. Its entropy is harmonic, at 1 bar, with softer modes raised to 50 cm⁻¹.", "species": [{"species": "TiCpCl3", "in_rev-vdW-DF2": {"spin": "singlet", "entropy_at_298_K_J_per_mol_K": 424, "wavenumbers_cm⁻¹_(imaginary_as_negative)": "6 116 118 150 155 155 257 284 320 430 432 443 592 593 807 817 827 832 833 908 908 1011 1015 1060 1060 1130 1256 1365 1365 1432 1436 3142 3144 3156 3164 3170"}}]}, "notes_on_the_results": {"doubts": ["ωB97M-V's energy of TiCpCl3 → TiCl3 + Cp is 40 kJ/mol below CCSD(T)'s 346 (both electronic), so the main value is unsure."]}, "run_times": ["search over shapes, conformers and spins, with the learned potential OrbMol-v2, 4 runs (4 to 14 atoms): 14 to 75 s each on 4 vCPUs (AMD EPYC, Intel Xeon).", "rev-vdW-DF2 relaxations and vibrations in plane waves, in the DFT code (14 atoms): 1,045 s on 8 vCPUs (AMD EPYC).", "single points in four functionals in plane waves, in the DFT code, 6 runs (1 to 14 atoms): 75 to 276 s each on 8 vCPUs (AMD EPYC).", "PBE0-D3(BJ) relaxations and vibrations, in the DFT code, 2 runs (13 to 14 atoms): 187 to 359 s each on 8 vCPUs (AMD EPYC).", "single points in four functionals, with PBE0's charges and bond orders, in the DFT code, 2 runs (13 to 14 atoms): 130 to 365 s each on 8 vCPUs (AMD EPYC).", "survey of the ways to fall apart, with the learned potential OrbMol-v2 (14 atoms): 67 s on 4 vCPUs (AMD EPYC).", "CCSD(T) in a triple-zeta basis, and MP2 in a quadruple-zeta one, in the DFT code (14 atoms): 310 s on 16 vCPUs (AMD EPYC).", "CCSD(T) in a triple-zeta basis, and MP2 in a quadruple-zeta one, in the DFT code, in which at least one calculation stopped for want of memory (13 atoms): 299 s on 16 vCPUs (AMD EPYC).", "CCSD(T) in a triple-zeta basis, and MP2 in a quadruple-zeta one, in the DFT code (13 atoms): 1,142 s on 32 vCPUs (AMD EPYC).", "PBE0-D3(BJ) relaxations and vibrations, in the DFT code, 3 runs (1 to 10 atoms): 5 to 381 s each on 4 vCPUs (AMD EPYC).", "single points in four functionals, with PBE0's charges and bond orders, in the DFT code, 3 runs (1 to 10 atoms): 4 to 63 s each on 4 vCPUs (AMD EPYC).", "CCSD(T) in a triple-zeta basis, and MP2 in a quadruple-zeta one, in the DFT code (1 atoms): 3 s on 4 vCPUs (AMD EPYC).", "CCSD(T) in a triple-zeta basis, and MP2 in a quadruple-zeta one, in the DFT code, 2 runs (4 to 10 atoms): 84 to 115 s each on 8 vCPUs (AMD EPYC)."]}